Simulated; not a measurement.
{"formula": "TiNi2Au", "space_group": "Pmmn", "property": "electric field gradients and quadrupole couplings", "method": {"name": "r²SCAN", "program": "our DFT code", "known_error": "These runs use's own PAW data, which differ from the ground state's."}, "notes": ["The gradients are for atoms at rest. Vzz is the tensor's principal value of largest size. A coupling is the size of eQVzz/h, for the isotope's tabulated quadrupole moment Q (Stone, IAEA, INDC(NDS)-0833, 2021).", "Spin–orbit coupling is left out, which can move the gradients at and beside Au. In our tests it moved some heavy elements' by next to nothing, and Bi's in Bi₂Se₃ by over half."], "caution": "Some of these results are doubtful; see the notes after them.", "structure": {"origin_choice": 2, "cell": {"a": 4.343, "b": 5.369, "c": 4.533}, "sites": [["Ti", "2a", 0.25, 0.25, 0.186], ["Ni", "4e", 0.25, 0.0019, 0.6677], ["Au", "2b", 0.25, 0.75, 0.1795]], "relaxed_in": "r²SCAN", "starting_structure": "a calculated one from the Alexandria database"}, "values": {"sites": {"Ti": {"Vzz_1e21_V_per_m2": 1.24, "asymmetry": 0.04, "isotope": "49Ti", "quadrupole_coupling_size_MHz": 7.42, "highest_NQR_line_MHz": 1.59}, "Ni": {"Vzz_1e21_V_per_m2": 1.36, "asymmetry": 0.13, "isotope": "61Ni", "quadrupole_coupling_size_MHz": 5.31, "highest_NQR_line_MHz": 2.66}, "Au": {"Vzz_1e21_V_per_m2": 18.5, "asymmetry": 0.27, "Vzz_axis": "along b (towards a neighbouring Ti)", "isotope": "197Au", "quadrupole_coupling_size_MHz": 244, "highest_NQR_line_MHz": 124}}}, "ground_state": {"method": "r²SCAN", "program": "our DFT code", "energy_above_hull_meV_per_atom": 79, "magnetic_order": "none"}, "notes_on_the_results": {"notes": ["By Löwdin's projections in our DFT code, Au's d orbitals hold 9.56 electrons, and dxy + dx²−y² − (dxz + dyz)/2 − dz² is +0.03, with z along the axis of Vzz. These counts move charge from anions to cations, so they compare only between sites with like neighbours, and to about 0.03 electron. A positive imbalance makes Vzz more positive, but uneven p orbitals, which aren't counted, often outweigh it.", "The gradient at Au is less sure than the known error says. Those of linear gold(I) were 11 to 38% too small, and those of square-planar gold(III) up to 1.9 mm/s off, most of all where the measured one is near zero.", "The gradient at Ni is less sure than the known error says. In our repeats of gradients over 0.3 × 10²¹ V/m² that passed our other checks, our DFT code's and VASP's sizes differed by over a quarter at 17 of 48 sites of Ni, against 4% of the sites of most other elements.", "At Ti and Ni, a coarser mesh of k-points may change the gradient by up to a quarter, or by 0.04 × 10²¹ V/m² where it is small."]}, "run_times": {"this_property": ["Our DFT code, r²SCAN single point with electric field gradients (8 atoms, 3,696 k-points): 63 s on 4 vCPUs (Intel Xeon).", "Our DFT code, r²SCAN single point with electric field gradients on a coarser k-mesh as a check (8 atoms, 1,760 k-points): 2.1 min on 4 vCPUs (Intel Xeon).", "Our DFT code, r²SCAN single point (8 atoms, 864 k-points): 42 s on 4 vCPUs (AMD EPYC).", "Together these used 15 vCPU-minutes."]}}